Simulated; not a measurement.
{"formula": "Li2TaNbO6", "space_group": "P4mm", "property": "vacancy", "of": {"defect": "Li vacancy", "charge": 0}, "method": {"name": "r²SCAN supercell, relaxed in a fixed cell", "program": "dft", "known_error": "In 25 pure metals the vacancy's energy was 0.3 eV from the measured one on average and up to 1.1 eV off, and five vacancies other than O's in compounds with a gap were 0.2 to 1.1 eV too low; no alloy or metallic compound was checked, and of magnetic compounds only two oxides, whose O vacancies were 0.3 and 0.9 eV too high."}, "notes": ["Only the neutral defect was calculated, though in a crystal with a gap a charged one may cost less.", "The values leave out spin–orbit coupling.", "The remaining notes are on the crystal's structure and ground state.", "The gap in r²SCAN is typically 20 to 30% too narrow, by our tests."], "structure": {"cell": {"a": 5.526, "c": 4.07}, "sites": [["Li", "2c", 0.5, 0, 0], ["Ta", "1a", 0, 0, 0.2643], ["Nb", "1b", 0.5, 0.5, 0.2705], ["O", "1a", 0, 0, 0.7101], ["O", "1b", 0.5, 0.5, 0.7084], ["O", "4d", 0.25, 0.25, 0.1854]], "relaxed_in": "r²SCAN", "starting_structure": "a calculated one from the Alexandria database"}, "values": {"formation_energy_with_its_atom_put_in_its_element_eV": null, "element_as": null, "change_of_net_moment_muB": null}, "ground_state": {"method": "r²SCAN", "program": "dft", "energy_above_hull_meV_per_atom": 91, "magnetic_order": "none"}, "notes_on_the_results": {"notes": ["Its energy isn't settled. The crystal itself has a lower form, into which the defect lets it relax. With the atom put back, the supercell of 80 atoms relaxes to 3 meV per atom under the crystal, or 0.27 eV in all. There Li has moved furthest, by 0.60 Å, and to within 0.1 Å the space group is Fmm2. In a supercell of 80 atoms that repeats every 11.1 Å, the calculation gave 4.80 eV for the vacancy, against bcc Li (space group Im-3m). The vacancy is set against the supercell relaxed without it, which lies 0.27 eV under the undistorted crystal. A lone vacancy's energy in this crystal may be very different, so nothing here counts as a value. A learned potential (PET-OMat) finds the crystal itself ready to distort, as DFT does, so DFT started from the undistorted crystal. Other minima weren't looked for, and one may be lower."]}, "run_times": {"this_property": ["The learned potential PET-OMat, relaxations of a supercell with a vacancy (79 atoms, 1 defect position): 2.0 min on 16 vCPUs (AMD EPYC).", "r²SCAN relaxation in a fixed cell, 2 runs (2×2×2 k-mesh): 20 s (79 atoms, 6 steps) and 49 s (80 atoms, 13 steps) on 16 vCPUs (AMD EPYC).", "r²SCAN single point, 4 runs: from 17 s (79 atoms, 16 k-points) to 23 s (79 atoms, 2×2×2 k-mesh, spin-polarised) on 16 vCPUs (AMD EPYC), summing to 80 s.", "r²SCAN single point, 2 runs (10 atoms): 5 s (64 k-points) and 6 s (128 k-points) on 4 vCPUs (AMD EPYC).", "Together these used 73 vCPU-minutes.", "Its runs, timed or not, include those on the perfect crystal, but not any shared ones behind its element's energy."]}}